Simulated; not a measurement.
{"formula": "Ra3CoTa2O9", "space_group": "P-3m1", "property": "Bader charges", "method": {"name": "r²SCAN+U (U = 2.3 eV on Co), with Bader's analysis of the density", "program": "our DFT code", "known_error": "In our tests on over 100 crystals, our DFT code's and VASP's mean charges of an element differed by 0.01 e in the median, and by about 0.3 e at most, in perchlorates, where our DFT code's match a calculation with all the electrons."}, "notes": ["Sites are numbered by element in the order of the structure's list, and are given only where an element's atoms differ by 0.05 e or more.", "A Bader charge is not an oxidation state: in a salt it's usually smaller, and in an alloy it also counts how the atoms share the space.", "Our own script averages the atoms' charges, and gives any maximum of the density on a bond between two like atoms of a non-metal or metalloid to those atoms.", "The values leave out spin–orbit coupling.", "The remaining notes are on the crystal's structure and ground state.", "Nearly all the compounds of Ra from which the hull is built are copies of like elements' compounds, so a missing competing phase is likelier than usual.", "In our tests on oxides, the gap in r²SCAN with a U missed measured ones by 0.5 eV on average, and was about as often too wide as too narrow.", "r²SCAN+U can choose the wrong magnetic order, or give one to a crystal that really has none."], "caution": "The crystal's structure or ground state is in some doubt; see the notes after the results.", "values": {"mean_charges_e": {"Ra": 1.63, "Co": 1.43, "Ta": 2.93, "O": -1.35}, "charges_of_unlike_sites_e": {"O1": -1.39, "O2": -1.33}, "mean_basin_volumes_Å3": {"Ra": 23.7, "Co": 9.7, "Ta": 9.1, "O": 12.8}}, "structure": {"cell": {"a": 5.859, "c": 7.212}, "sites": [["Ra", "1a", 0, 0, 0], ["Ra", "2d", "1/3", "2/3", 0.338], ["Co", "1b", 0, 0, 0.5], ["Ta", "2d", "1/3", "2/3", 0.8256], ["O", "3e", 0.5, 0, 0], ["O", "6i", 0.1741, 0.8259, 0.6783]], "relaxed_in": "r²SCAN+U (U = 2.3 eV on Co)", "starting_structure": "a guess, made by putting other elements into another crystal's structure, with its cell estimated from like compounds, by learned potentials and a fit to DFT's volumes"}, "ground_state": {"method": "r²SCAN+U", "program": "our DFT code", "energy_above_hull_meV_per_atom": 0, "magnetic_order": "antiferromagnetic", "kind_of_order_is_decided_in_this_method": false}, "notes_on_the_results": {"notes": ["The remaining notes are on the crystal's structure and ground state.", "The magnetic order is undecided, since the lowest states are too close to rank with confidence.", "The gap depends on the order: in r²SCAN+U and on the same k-points, another state, with a net moment of 3.0 μB per formula unit, has a gap that is 0.28 eV narrower."]}, "run_times": {"this_property": ["Our DFT code, r²SCAN+U single point with Bader charges (30 atoms, 120 k-points, spin-polarised): 30 s on 16 vCPUs (AMD EPYC)."]}}